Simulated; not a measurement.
{"material": "amorphous SiO₂/largely crystalline HfO₂ with an oxide layer of 50% Ra and 50% Zr, at 10.9×10¹⁴ cations/cm²", "family": "thinner and thicker dipole layers between amorphous silica and largely crystalline hafnia", "design": {"dopant": "Ra", "codopant": "Zr", "share": 50, "cations": 12}, "added_cations_1e14_per_cm2": {"Ra": 5.44, "Zr": 5.44}, "method": "Learned potentials made this structure. NEP89 quenched the two films, and PET-MAD relaxed them, and then, with every mass set to 25 u, melted the middle of the stack at 5000 K, held it at 3200 K for 4.5 ps, cooled it to 1400 K in 9 ps and then to 100 K, and relaxed it. r²SCAN at 500 eV (PAW, Γ point, dipole correction) then relaxed it for up to 12 steps, towards 0.12 eV/Å. Atoms tagged 0 stayed where the potentials put them, and those tagged 2 moved as one body. The undoped stacks' and crystalline oxides' values were calculated beforehand in the DFT code, with the same PAW files. A threshold shift is the vacuum step of a blank, which is the same stack with a layer of HfO₂, less this stack's. The blank's layer has as many cations as this one. What HSE06 adds to the blank is taken from a blank with eight. No cell was tested for whether bonds still join the silica to the hafnia.", "check_against_measurements": "At this dose the method failed its check. With La, Al and Y, mean shifts from the blank were 0.37 V off, where predicting no shift gives 0.29, though the three came out in the measured order. From the stack with no layer, which wasn't the check's zero, they were 0.20 V off. The measured values were interpolated or scaled from other doses, and the other elements and quantities are unchecked at this one. No measured shift was compared for Ra. No measured shift was compared for Zr.", "limits": "There is no silicon channel, gate metal or fixed charge, and the layer was put at the interface by hand. The potentials have no explicit long-range electrostatics. PET-MAD's energies favour large dipoles more than r²SCAN's do, so it probably exaggerates differences between layers. The slab's free faces can set its gap. The melt's height is fixed by an assumed volume for each oxide, which the added thickness mostly repeats.", "note": "This is one small glass. Its step scatters from glass to glass by 0.6 to 1.2 V, depending on the layer, so only the mean of many is a prediction. A state's shares are as the DFT code divides it among the atoms, and another division would give other shares.", "zero_of_the_shifts": "The blank only adds HfO₂ to HfO₂, which should shift nothing, yet its vacuum step lies 0.41 ± 0.05 V from that of the stack with no layer, for an unknown cause. So the zero of these shifts is unsure by about that much, and those from the blank were mostly more negative than the measured ones.", "threshold_shift_of_all_cells_V": {"mean": -0.946, "standard_error": 0.072, "cells": 127, "mean_from_the_stack_with_no_layer": -0.534}, "r2SCAN": {"vacuum_step_hafnia_less_silica_eV": -0.59, "slab_gap_eV": 3.732, "highest_filled_state_shares": {"O": 0.95, "Si": 0.0, "Hf": 0.05, "Ra": 0.0, "Zr": 0.0}, "lowest_empty_state_shares": {"O": 0.4, "Si": 0.02, "Hf": 0.07, "Ra": 0.03, "Zr": 0.49}, "threshold_shift_V": -1.166, "largest_force_left_eV_per_angstrom": 0.171, "dopants": {"Ra": {"effective_coordination_number": 5.25, "oxygen_bond_angstrom": 2.781, "share_of_its_oxygens_on_Si": 0.29, "share_of_its_oxygens_on_Hf": 0.71}, "Zr": {"effective_coordination_number": 5.26, "oxygen_bond_angstrom": 2.073, "share_of_its_oxygens_on_Si": 0.52, "share_of_its_oxygens_on_Hf": 0.35}}, "Si_O_Si_bridges": 39, "oxygens_on_one_Si": 18, "O_O_bonds": 0}, "structure_from_the_learned_potentials": {"cell_angstrom": [10.5, 10.5, 31.0], "elements": "O O O O O O O O O Si O O Si Si O Si Si Si O O O O O O O Si O O O O O Si O O O O O O O O O O Si Si Si O Si O O O Si O O O Si Si O O Si Si Si O Si O Si Si O O Si O Si Si O Hf O O Hf Hf Hf O O Hf Hf O O O O Hf O O O O Hf Hf Hf Hf Hf O O O O Hf Hf O O O Hf O Hf O O O Hf Hf O O Hf O O Hf O Hf O O O Hf Hf O O O O O O Hf O O O O O O O O O O O O Ra O Zr Zr O O Zr Ra Ra O O O O Zr Ra O O O O O Zr Ra O O Zr O O Ra", "tags": "011011101101010001010010001001110010000111001101111111010001000001001111211122121221111211221111112221122222122211212222221212211111221222121111111111111111111111111111111111", "positions_angstrom": [[2.528, 2.356, 7.589], [3.844, 9.053, 9.132], [9.789, 1.033, 9.792], [9.384, 2.866, 5.316], [1.754, 3.25, 12.538], [1.389, 5.018, 10.707], [0.498, 2.006, 15.705], [5.701, 1.542, 7.974], [5.05, 1.987, 10.442], [2.339, 8.506, 9.39], [9.777, 0.232, 5.586], [2.271, 7.701, 10.84], [1.121, 2.605, 8.363], [2.007, 1.422, 15.682], [4.651, 5.591, 5.046], [5.046, 5.304, 8.2], [5.757, 1.38, 6.361], [10.114, 9.987, 9.476], [10.267, 6.33, 7.402], [9.442, 9.215, 10.795], [6.161, 8.542, 7.704], [0.676, 4.146, 8.206], [4.48, 8.529, 12.644], [8.3, 8.687, 6.034], [2.06, 7.514, 8.187], [2.782, 2.344, 5.97], [3.418, 0.527, 11.773], [6.246, 7.569, 5.261], [6.214, 5.723, 7.169], [9.327, 9.325, 13.593], [1.22, 9.677, 9.447], [1.954, 6.251, 11.598], [2.756, 3.814, 5.282], [6.211, 10.37, 5.887], [7.548, 2.408, 9.987], [10.495, 1.789, 7.521], [9.468, 9.701, 8.04], [2.093, 6.323, 5.877], [4.251, 1.66, 5.748], [5.921, 0.202, 12.22], [1.476, 2.45, 9.949], [6.046, 8.683, 10.368], [6.706, 8.83, 6.207], [8.045, 3.649, 5.902], [5.845, 9.094, 11.933], [4.692, 2.469, 13.044], [3.29, 5.213, 5.865], [7.07, 8.355, 12.654], [3.002, 2.668, 15.375], [4.901, 6.631, 9.157], [4.791, 1.353, 11.879], [5.651, 4.051, 9.048], [8.71, 0.97, 12.072], [0.711, 6.612, 12.591], [1.117, 7.121, 6.916], [8.907, 1.955, 10.77], [1.428, 1.684, 5.321], [7.371, 4.934, 5.074], [9.78, 4.975, 8.168], [1.002, 3.467, 11.12], [6.162, 5.963, 5.563], [6.855, 2.518, 5.926], [9.676, 9.382, 6.47], [8.59, 4.231, 7.342], [10.389, 1.69, 5.89], [5.257, 8.229, 9.013], [3.717, 4.89, 7.395], [0.492, 8.458, 6.224], [9.616, 10.103, 12.223], [9.147, 5.381, 9.541], [6.035, 2.488, 9.282], [9.065, 6.075, 15.975], [3.403, 9.036, 25.954], [3.059, 4.158, 20.985], [9.168, 3.046, 21.035], [4.921, 4.907, 14.468], [1.654, 2.635, 25.524], [1.655, 7.884, 25.521], [9.749, 3.216, 16.703], [6.906, 6.595, 25.89], [3.406, 0.075, 22.356], [3.403, 5.22, 24.423], [5.154, 7.883, 25.522], [2.003, 10.448, 20.099], [3.823, 2.311, 21.038], [7.245, 9.017, 18.477], [6.805, 5.393, 22.276], [10.408, 10.471, 24.423], [10.265, 5.545, 22.154], [1.762, 5.286, 19.939], [10.402, 3.786, 25.947], [5.153, 9.351, 24.134], [1.772, 1.139, 21.719], [5.224, 1.086, 21.813], [5.092, 6.486, 21.679], [7.342, 9.342, 20.45], [6.152, 5.154, 16.074], [6.709, 2.351, 21.59], [10.405, 6.596, 25.89], [3.406, 1.346, 25.896], [1.655, 4.1, 24.132], [6.095, 8.302, 17.057], [7.891, 8.262, 14.488], [8.656, 9.354, 24.13], [1.656, 1.373, 23.942], [8.658, 6.625, 23.936], [8.654, 2.633, 25.516], [10.405, 9.038, 25.948], [8.569, 1.408, 21.812], [6.901, 3.784, 25.943], [5.151, 1.372, 23.936], [6.905, 1.344, 25.887], [8.448, 6.516, 21.694], [10.413, 4.377, 20.353], [5.154, 6.622, 23.938], [6.992, 10.4, 22.287], [5.152, 2.634, 25.517], [8.654, 4.103, 24.129], [8.66, 1.375, 23.934], [10.404, 5.219, 24.422], [1.657, 6.622, 23.938], [6.904, 10.468, 24.421], [10.468, 0.388, 22.242], [3.404, 3.787, 25.949], [3.878, 7.893, 20.686], [6.903, 5.22, 24.421], [3.404, 10.469, 24.427], [8.361, 1.935, 16.973], [3.378, 5.456, 22.379], [6.975, 9.531, 15.65], [9.233, 6.556, 14.396], [8.84, 5.599, 19.952], [1.657, 9.348, 24.13], [8.656, 7.886, 25.518], [5.397, 10.367, 20.186], [3.404, 6.595, 25.893], [10.405, 1.345, 25.893], [5.152, 4.101, 24.127], [1.34, 3.035, 21.244], [6.905, 9.036, 25.947], [5.809, 6.364, 17.572], [8.315, 7.371, 16.541], [2.253, 0.539, 17.022], [5.478, 3.668, 17.061], [6.283, 6.98, 14.814], [4.136, 7.716, 15.936], [6.902, 3.789, 19.483], [9.054, 8.323, 21.098], [3.283, 3.821, 13.714], [2.628, 9.06, 16.36], [0.035, 5.466, 16.267], [4.633, 9.632, 17.564], [3.649, 9.47, 19.484], [5.768, 1.354, 16.026], [8.484, 6.199, 11.53], [9.849, 3.224, 11.253], [0.806, 8.232, 16.029], [2.46, 8.096, 14.078], [0.702, 10.397, 12.25], [4.25, 6.905, 14.059], [3.028, 5.667, 17.743], [2.473, 5.544, 14.866], [10.431, 3.512, 18.448], [6.625, 7.535, 20.983], [3.297, 5.769, 12.414], [8.172, 4.692, 16.105], [0.934, 6.78, 14.622], [9.76, 10.177, 17.863], [4.687, 5.115, 20.194], [2.441, 8.324, 18.205], [2.434, 9.735, 12.804], [2.433, 0.211, 14.602], [8.553, 0.434, 20.068], [1.239, 7.819, 21.574]]}, "structure_after_r2SCAN": {"cell_angstrom": [10.5, 10.5, 31.0], "elements": "O O O O O O O O O Si O O Si Si O Si Si Si O O O O O O O Si O O O O O Si O O O O O O O O O O Si Si Si O Si O O O Si O O O Si Si O O Si Si Si O Si O Si Si O O Si O Si Si O Hf O O Hf Hf Hf O O Hf Hf O O O O Hf O O O O Hf Hf Hf Hf Hf O O O O Hf Hf O O O Hf O Hf O O O Hf Hf O O Hf O O Hf O Hf O O O Hf Hf O O O O O O Hf O O O O O O O O O O O O Ra O Zr Zr O O Zr Ra Ra O O O O Zr Ra O O O O O Zr Ra O O Zr O O Ra", "tags": "011011101101010001010010001001110010000111001101111111010001000001001111211122121221111211221111112221122222122211212222221212211111221222121111111111111111111111111111111111", "positions_angstrom": [[2.528, 2.356, 7.589], [3.779, 9.033, 9.17], [9.683, 1.006, 9.793], [9.384, 2.866, 5.316], [1.594, 3.204, 12.549], [1.352, 4.918, 10.639], [0.118, 2.075, 15.589], [5.701, 1.542, 7.974], [4.934, 1.991, 10.44], [2.272, 8.465, 9.436], [9.777, 0.232, 5.586], [2.099, 7.574, 10.791], [1.121, 2.605, 8.363], [1.613, 1.467, 15.704], [4.651, 5.591, 5.046], [5.046, 5.304, 8.2], [5.757, 1.38, 6.361], [10.044, 9.967, 9.519], [10.267, 6.33, 7.402], [9.301, 9.2, 10.808], [6.161, 8.542, 7.704], [0.676, 4.146, 8.206], [4.206, 8.569, 12.601], [8.3, 8.687, 6.034], [2.06, 7.514, 8.187], [2.782, 2.344, 5.97], [3.184, 0.539, 11.718], [6.246, 7.569, 5.261], [6.214, 5.723, 7.169], [8.966, 9.305, 13.597], [1.145, 9.637, 9.514], [1.757, 6.169, 11.587], [2.756, 3.814, 5.282], [6.211, 10.37, 5.887], [7.452, 2.396, 9.98], [10.495, 1.789, 7.521], [9.468, 9.701, 8.04], [2.093, 6.323, 5.877], [4.251, 1.66, 5.748], [5.685, 0.207, 12.255], [1.392, 2.388, 9.945], [5.961, 8.701, 10.405], [6.706, 8.83, 6.207], [8.045, 3.649, 5.902], [5.62, 9.094, 11.971], [4.455, 2.464, 13.046], [3.29, 5.213, 5.865], [6.744, 8.301, 12.782], [2.658, 2.694, 15.42], [4.895, 6.64, 9.136], [4.552, 1.354, 11.857], [5.591, 4.04, 9.047], [8.501, 0.958, 12.049], [0.426, 6.368, 12.509], [1.117, 7.121, 6.916], [8.799, 1.933, 10.762], [1.428, 1.684, 5.321], [7.371, 4.934, 5.074], [9.78, 4.975, 8.168], [0.89, 3.419, 11.107], [6.162, 5.963, 5.563], [6.855, 2.518, 5.926], [9.676, 9.382, 6.47], [8.59, 4.231, 7.342], [10.389, 1.69, 5.89], [5.214, 8.248, 9.024], [3.717, 4.89, 7.395], [0.492, 8.458, 6.224], [9.38, 10.083, 12.262], [9.172, 5.356, 9.554], [5.953, 2.477, 9.305], [8.785, 6.024, 15.944], [2.745, 8.522, 26.122], [2.44, 3.684, 21.049], [8.597, 2.458, 20.987], [4.69, 4.964, 14.423], [0.996, 2.122, 25.692], [0.996, 7.371, 25.69], [9.288, 3.134, 16.656], [6.248, 6.081, 26.058], [2.761, -0.408, 22.512], [2.745, 4.707, 24.591], [4.496, 7.37, 25.69], [1.333, 9.988, 20.279], [3.202, 1.821, 21.154], [6.639, 8.587, 18.635], [6.146, 4.87, 22.45], [9.749, 9.957, 24.591], [9.595, 5.019, 22.306], [1.136, 4.823, 20.045], [9.744, 3.272, 26.115], [4.494, 8.837, 24.302], [1.122, 0.672, 21.887], [4.605, 0.644, 22.0], [4.455, 5.94, 21.824], [6.729, 8.828, 20.627], [5.767, 5.15, 16.128], [6.103, 1.877, 21.758], [9.747, 6.083, 26.058], [2.747, 0.832, 26.064], [0.996, 3.586, 24.3], [5.479, 8.302, 17.086], [7.559, 8.267, 14.645], [7.998, 8.841, 24.298], [0.998, 0.859, 24.11], [7.999, 6.112, 24.104], [7.996, 2.12, 25.685], [9.747, 8.524, 26.116], [7.939, 0.93, 21.955], [6.243, 3.27, 26.111], [4.492, 0.858, 24.104], [6.247, 0.831, 26.055], [7.78, 5.99, 21.849], [9.789, 3.919, 20.48], [4.496, 6.109, 24.106], [6.369, 9.916, 22.47], [4.494, 2.12, 25.685], [7.995, 3.589, 24.297], [8.001, 0.861, 24.102], [9.745, 4.706, 24.59], [0.998, 6.108, 24.107], [6.246, 9.954, 24.589], [9.827, -0.094, 22.421], [2.746, 3.273, 26.118], [3.219, 7.4, 20.93], [6.245, 4.706, 24.59], [2.746, 9.955, 24.596], [7.897, 1.851, 16.838], [2.754, 4.879, 22.527], [6.665, 9.533, 15.874], [8.892, 6.541, 14.367], [8.153, 5.078, 20.115], [0.999, 8.835, 24.298], [7.997, 7.373, 25.686], [4.796, 9.862, 20.44], [2.746, 6.081, 26.062], [9.746, 0.831, 26.062], [4.493, 3.587, 24.296], [0.717, 2.568, 21.383], [6.246, 8.522, 26.115], [5.042, 6.365, 17.472], [8.121, 7.338, 16.582], [1.694, 0.618, 17.092], [5.151, 3.571, 16.958], [5.9, 7.093, 14.997], [3.674, 8.156, 15.681], [6.313, 3.228, 19.526], [8.406, 7.797, 21.276], [3.04, 3.848, 13.772], [2.202, 9.147, 16.704], [-0.254, 5.386, 16.2], [4.026, 9.476, 17.86], [3.039, 9.029, 19.824], [5.505, 1.411, 15.546], [8.359, 6.415, 11.481], [9.752, 3.173, 11.246], [0.565, 8.241, 15.886], [2.049, 7.964, 13.653], [0.452, 10.407, 12.342], [3.91, 6.973, 14.041], [2.388, 5.398, 17.806], [2.253, 5.625, 14.893], [9.829, 3.31, 18.455], [5.967, 7.048, 21.201], [3.09, 5.707, 12.429], [7.81, 4.699, 16.106], [0.632, 6.773, 14.542], [8.988, 9.965, 17.925], [4.075, 4.636, 20.289], [1.927, 8.047, 18.331], [2.21, 9.823, 12.912], [2.167, 0.245, 14.696], [7.899, -0.067, 20.239], [0.595, 7.34, 21.784]]}, "run_times": ["melt and quench of 2 cells with the learned potential PET-MAD, 64 runs (174 atoms): 2,303 to 6,166 s each on 4 vCPUs (AMD EPYC, Intel Xeon).", "r²SCAN relaxation, 127 runs (174 atoms): 258 to 2,136 s each on 16 vCPUs (AMD EPYC, Intel Xeon).", "HSE06 single point, 4 runs (174 atoms): 678 to 1,135 s each on 16 vCPUs (AMD EPYC)."]}